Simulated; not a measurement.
{"formula": "RbScS2", "space_group": "R-3m", "property": "electric field gradients and quadrupole couplings", "method": {"name": "r²SCAN", "program": "dft", "known_error": "In our tests on 74 crystals, 83 quadrupole couplings of various elements lay typically 10% from the measured ones, and within 25% four times in five, though small ones can be far off."}, "notes": ["The gradients are for atoms at rest. Vzz is the tensor's principal value of largest size. A coupling is the size of eQVzz/h, for the isotope's tabulated quadrupole moment Q (Stone, IAEA, INDC(NDS)-0833, 2021).", "The remaining notes are on the crystal's structure and ground state.", "The gap in r²SCAN is typically 20 to 30% too narrow, by our tests."], "values": {"sites": {"Rb": {"Vzz_1e21_V_per_m2": -9.13, "asymmetry": 0.0, "isotope": "87Rb", "quadrupole_coupling_size_MHz": 29.5, "highest_NQR_line_MHz": 14.7}, "Sc": {"Vzz_1e21_V_per_m2": 0.68, "asymmetry": 0.0, "Vzz_axis": "along c", "isotope": "45Sc", "quadrupole_coupling_size_MHz": 3.64, "highest_NQR_line_MHz": 0.78}, "S": {"Vzz_1e21_V_per_m2": -0.55, "asymmetry": 0.0, "isotope": "33S", "quadrupole_coupling_size_MHz": 0.928, "highest_NQR_line_MHz": 0.464}}}, "structure": {"cell": {"a": 3.85, "c": 22.754}, "sites": [["Rb", "3a", 0, 0, 0], ["Sc", "3b", 0, 0, 0.5], ["S", "6c", 0, 0, 0.2278]], "relaxed_in": "r²SCAN", "starting_structure": "a measured one from the Crystallography Open Database"}, "ground_state": {"method": "r²SCAN", "program": "dft", "energy_above_hull_meV_per_atom": 0, "magnetic_order": "none"}, "run_times": {"this_property": ["r²SCAN single point with electric field gradients (4 atoms, 400 k-points): 4 s on 4 vCPUs (AMD EPYC)."]}}